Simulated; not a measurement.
{"subject": "Segregation of P in place of Si to the Σ11 (113)[1-10] symmetric tilt boundary of NiSi2 (fluorite)", "series": ["Guests in place of Si at the Σ11 (113)[1-10] symmetric tilt boundary of NiSi2 (fluorite), in which the guest changes", "P in place of Si at the grain boundaries of NiSi2 (fluorite), in which the boundary changes"], "method": "Plane-wave PAW r²SCAN, at a cutoff of 480 eV, with no spin–orbit coupling, zero-point energy or entropy. The periodic cell has 126 sites and one guest for every 0.72 nm² of the boundary, 8.5 Å from its images. Its size is fixed, and its second boundary, whose atoms are held, is 11.7 Å away. The learned potential PET-MAD proposed forms at the boundary from 41 starts. r²SCAN relaxed 5 of those forms, mostly the likeliest to be lowest. The perfect crystal, in a cell of 96 sites, was searched likewise. Throughout, the perfect crystal included, the guest replaces one Si atom. It may prefer another sort of site, which isn't compared here. A guest beside a vacancy wasn't tried, and a large one may lie lower there. Relaxations ran to 0.015 eV/Å, looser than the program's default, on 5 k-points with a Gaussian smearing of 0.25 eV. Each energy is a single point on 35 k-points, at a smearing of 0.15 eV, with a search for lower electronic states, extrapolated to no smearing. In those the program solves a few k-points and interpolates to the rest, which isn't its default, and the search's trials take a coarser mesh. The other cells' meshes are about as dense. The other methods are such single points on r²SCAN's lowest structures, scaled to their own volume of NiSi2: PBEsol (360 eV, lengths × 1.0007) and RPBE (360 eV, lengths × 1.0174). Neighbours are an element's atoms up to 1.25 times as far as its nearest. A segregation energy is a form's energy less that of the guest's lowest form in the perfect crystal, so a negative one means that the boundary binds it. Whether the guest would dissolve or precipitate isn't tested.", "known_errors": "In our tests on 6 cases in conducting compounds, twice the area moved the lowest segregation energy by 0.03 eV on average (3% of the mean size, and at most 0.05 eV), and the change in the work of separation by 0.02 eV on average (2% of the mean size, and at most 0.03 eV). Harder searches on other potentials found a form over 0.05 eV lower, in the bulk or at the boundary, in 1 of 20 random cases, and on the faces in 1 of 20. The wider cells were of NiAl, RuAl and TiN, the searches were in those, ZrN and TaN, and neither had a silicide or an antisite. ", "lab_check": "Too few measurements could be compared to pass or fail our segregation energies in conducting compounds. Against the only one, a loosely measured free energy in NiAl, r²SCAN bound the guest too strongly, by 438% of the measured size.", "clean_boundary": {"method": "r²SCAN", "crystal": "fluorite", "sigma": 11, "disorientation_deg": 50.48, "energy_J_m2": 0.734, "excess_volume_A": 0.31, "work_of_separation_J_m2": 2.15, "roomiest_hole_radius_A": 2.31, "roomiest_hole_radius_in_the_bulk_A": 2.33, "repeat_in_coincidence_cells": 1, "found_by": "A search of 2,707 trials on interatomic potentials, ranked by the learned PET-MAD, varied the grains' slide, the boundary's number of atoms and its repeat, at the crystal's composition. r²SCAN relaxed the lowest candidates, and this is the lowest of those that ended soundly, or the simplest that ties with it.", "parted_faces": "That work of separation is to the faces that its cut leaves. "}, "in_the_perfect_crystal": [{"form": "in place of Si", "r²SCAN": {"site_without_the_guest": {"neighbours": "4 Ni at a mean 2.33 Å and 6 Si at a mean 2.69 Å", "Voronoi_volume_A3": 14.0}, "guest_to_neighbours_A": {"Ni": [2.34, 2.34, 2.35, 2.35], "Si": [2.72, 2.73, 2.73, 2.73, 2.73, 2.73]}, "guest_Voronoi_volume_A3": 14.5, "largest_move_of_the_host_A": 0.04, "guest_Bader_charge_e": -0.34}}], "at_the_boundary": [{"form": "in place of Si, on the plane (the roomiest site)", "such_places_per_nm2": 4.16, "r²SCAN": {"site_without_the_guest": {"neighbours": "3 Ni at a mean 2.36 Å and 4 Si at a mean 2.48 Å", "Voronoi_volume_A3": 15.3}, "guest_off_that_site_A": 0.33, "guest_to_neighbours_A": {"Ni": [2.23, 2.23], "Si": [2.24, 2.47, 2.71, 2.71]}, "guest_Voronoi_volume_A3": 15.9, "largest_move_of_the_host_A": 0.18, "guest_Bader_charge_e": -0.78, "segregation_energy_eV": -0.69}}, {"form": "in place of Si, on the plane", "such_places_per_nm2": 4.16, "r²SCAN": {"site_without_the_guest": {"neighbours": "3 Ni at a mean 2.38 Å and 4 Si at a mean 2.54 Å", "Voronoi_volume_A3": 14.8}, "guest_to_neighbours_A": {"Ni": [2.29, 2.29, 2.48], "Si": [2.35, 2.39, 2.71, 2.71]}, "guest_Voronoi_volume_A3": 14.6, "largest_move_of_the_host_A": 0.07, "guest_Bader_charge_e": -0.62, "segregation_energy_eV": -0.53}}, {"form": "in place of Si, 3.1 Å from the plane", "such_places_per_nm2": 8.31, "r²SCAN": {"site_without_the_guest": {"neighbours": "4 Ni at a mean 2.32 Å and 5 Si at a mean 2.70 Å", "Voronoi_volume_A3": 14.5}, "guest_to_neighbours_A": {"Ni": [2.22, 2.27, 2.33, 2.34], "Si": [2.54, 2.67, 2.72, 2.82, 2.93]}, "guest_Voronoi_volume_A3": 14.4, "largest_move_of_the_host_A": 0.07, "guest_Bader_charge_e": -0.39, "segregation_energy_eV": -0.35}}, {"form": "in place of Si, 1.3 Å from the plane", "such_places_per_nm2": 8.31, "r²SCAN": {"site_without_the_guest": {"neighbours": "4 Ni at a mean 2.37 Å and 6 Si at a mean 2.77 Å", "Voronoi_volume_A3": 14.8}, "guest_to_neighbours_A": {"Ni": [2.31, 2.33, 2.33, 2.38], "Si": [2.6, 2.7, 2.75, 2.81, 2.81, 3.25]}, "guest_Voronoi_volume_A3": 14.9, "largest_move_of_the_host_A": 0.08, "guest_Bader_charge_e": -0.39, "segregation_energy_eV": -0.19}}, {"form": "in place of Si, 2.1 Å from the plane (the tightest site)", "such_places_per_nm2": 8.31, "r²SCAN": {"site_without_the_guest": {"neighbours": "4 Ni at a mean 2.35 Å and 6 Si at a mean 2.70 Å", "Voronoi_volume_A3": 14.1}, "guest_to_neighbours_A": {"Ni": [2.31, 2.32, 2.35, 2.37], "Si": [2.57, 2.6, 2.77, 2.79, 2.83, 2.91]}, "guest_Voronoi_volume_A3": 14.3, "largest_move_of_the_host_A": 0.07, "guest_Bader_charge_e": -0.41, "segregation_energy_eV": 0.12}}], "lowest_form": {"segregation_energy_eV": {"r²SCAN": -0.69, "PBEsol": -0.56, "RPBE": -0.55}, "agreement": "The methods agree on the sign. In r²SCAN, PBEsol and RPBE the boundary binds the guest. They span 0.14 eV, or 20% of the largest."}, "structure": {"about": "The lowest form at the boundary, relaxed in r²SCAN, in Å, from the guest outwards. The boundary is normal to z.", "cell": [[5.713, -6.316, 0.0], [5.713, 6.316, 0.0], [0.0, 0.0, 23.364]], "atoms": "P 0.00 0.00 0.00; Ni -0.86 -0.76 -1.91; Ni -0.86 -0.77 1.91; Si 1.76 -1.39 0.00; Si -2.13 -1.25 0.00; Si -0.80 1.59 -2.05; Si -0.80 1.58 2.05; Ni -0.74 2.86 0.00; Si 1.05 -0.24 -3.07; Si 1.05 -0.24 3.07; Si -0.70 -3.06 -1.33; Si -0.70 -3.06 1.33; Si 3.57 0.28 0.00; Ni 2.92 -0.76 -1.94; Ni 2.92 -0.76 1.95; Si 1.18 3.29 -1.31; Si 1.18 3.29 1.32; Ni 1.23 -3.70 0.00; Si 3.00 1.58 2.09; Si 3.00 1.58 -2.09; Si -4.00 0.24 0.00; Ni 1.09 2.10 3.34; Ni 1.09 2.11 -3.34; Si -2.75 -0.23 -3.03; Si -2.75 -0.23 3.03; Ni 3.12 2.71 0.00; Si -0.83 -1.93 -3.84; Si -0.83 -1.93 3.84; Si -2.60 3.27 -1.35; Si -2.60 3.27 1.35; Ni -2.73 2.12 -3.36; Ni -2.74 2.12 3.37; Ni -4.70 -0.77 -1.95; Si -0.26 5.14 0.00; Ni -4.70 -0.77 1.95; Si 2.97 -1.93 -3.86; Si 2.97 -1.93 3.87; Si 1.11 -4.76 -2.10; Si 1.11 -4.76 2.10; Si -0.82 2.66 -4.55; Si -0.83 2.66 4.55; Ni 1.06 -1.40 -5.15; Ni 1.05 -1.40 5.15; Ni -0.82 -4.20 -3.35; Ni -0.83 -4.21 3.35; Si 1.08 0.91 -5.35; Si 1.08 0.91 5.35; Si 4.85 -0.24 -3.06; Si 4.85 -0.24 3.06; Si 1.07 4.37 3.86; Si 1.07 4.38 -3.86; Si 1.08 -3.65 -4.57; Si 1.07 -3.65 4.57; Ni -2.74 -1.39 -5.13; Ni -2.74 -1.40 5.13; Si 2.98 2.67 4.56; Si 2.98 2.67 -4.56; Si -2.73 0.91 -5.35; Si -2.73 0.91 5.35; Si -0.85 -0.83 -6.33; Si -0.85 -0.83 6.33; Ni -0.82 1.48 -6.54; Ni -0.82 1.48 6.54; Si 2.96 -0.83 6.33; Si 2.96 -0.83 -6.33; Ni -0.84 4.91 5.14; Ni -0.84 4.91 -5.14; Si 4.89 0.91 5.35; Ni 2.99 1.48 -6.53; Ni 2.99 1.48 6.54; Si 1.06 -2.58 -7.11; Si 1.06 -2.58 7.11; Si -0.82 -5.41 -5.35; Si -4.65 -0.83 -6.32; Si -4.65 -0.83 6.32; Si -2.75 -2.58 -7.10; Si -2.75 -2.58 7.10; Si -0.85 3.73 7.11; Si -0.84 3.73 -7.11; Si 1.08 2.01 -7.82; Si 1.07 2.02 7.82; Ni 1.08 -4.84 -6.54; Ni 1.08 -4.84 6.55; Si -2.73 2.01 -7.82; Si -2.73 2.02 7.82; Ni -0.85 -2.03 -8.33; Ni -0.85 -2.03 8.33; Si -0.80 0.32 8.62; Si -0.80 0.32 -8.62; Si -0.83 -4.30 7.82; Si -0.83 -4.30 -7.82; Ni 2.96 -2.03 -8.33; Ni 2.96 -2.03 8.33; Si 3.01 0.32 8.62; Si 3.01 0.32 -8.62; Ni 1.06 4.28 -8.33; Ni 1.06 4.28 8.33; Si 1.03 -1.49 9.59; Si 1.03 -1.49 -9.59; Si -4.61 0.32 8.62; Si -4.61 0.32 -8.62; Ni 1.13 0.85 9.74; Ni 1.13 0.85 -9.74; Si -2.78 -1.49 9.59; Si -2.77 -1.49 -9.59; Ni -2.68 0.85 9.74; Ni -2.68 0.85 -9.74; Si -0.87 4.83 -9.59; Si -0.87 4.83 9.59; Si 0.94 3.11 10.35; Si 0.94 3.11 -10.35; Si -0.97 -3.20 10.35; Si -0.97 -3.20 -10.35; Ni 4.94 0.85 9.74; Ni 4.94 0.85 -9.74; Si -2.87 3.11 10.35; Si -2.87 3.11 -10.35; Si 0.46 -0.16 -11.68; Si -1.41 1.34 -11.68; Si 2.40 1.34 -11.68; Ni 0.92 -2.62 -11.68; Si -3.34 -0.16 -11.68; Ni -0.99 3.70 -11.68; Ni -2.89 -2.62 -11.68; Si 4.27 -0.16 -11.68; Si 0.50 -4.98 -11.68"}, "run_times": ["relaxations with the learned potential PET-MAD, which propose the guest's sites, 2 runs (96 to 126 atoms): 36 to 94 s each on 16 vCPUs (AMD EPYC, Intel Xeon).", "r²SCAN relaxation, 9 runs (96 to 126 atoms): 52 to 213 s each on 8 vCPUs (AMD EPYC).", "r²SCAN single point, with a search for lower electronic states, in the DFT code, 2 runs (96 atoms): 378 to 416 s each on 8 vCPUs (AMD EPYC).", "PBEsol stresses of the perfect crystal, for its lattice, in the DFT code (3 atoms): 6 s on 16 vCPUs (AMD EPYC).", "PBEsol single point, with a search for lower electronic states, in the DFT code, 4 runs (96 to 126 atoms): 137 to 369 s each on 8 vCPUs (AMD EPYC).", "RPBE stresses of the perfect crystal, for its lattice, in the DFT code (3 atoms): 6 s on 16 vCPUs (AMD EPYC).", "RPBE single point, with a search for lower electronic states, in the DFT code, 4 runs (96 to 126 atoms): 125 to 412 s each on 8 vCPUs (AMD EPYC, Intel Xeon).", "r²SCAN single point, with a search for lower electronic states, in the DFT code (126 atoms): 53 s on one H200.", "r²SCAN single point, with a search for lower electronic states, in the DFT code, 5 runs (126 atoms): 339 to 440 s each on 16 vCPUs (AMD EPYC)."]}